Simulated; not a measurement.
{"series": "dissociative adsorption, as the site's atoms change (reaction: SnCl₄(g) → SnCl₃* + Cl*; crystal: Ge; face: (001)-2×1; cover of the other sites: H; site: the two atoms of one dimer)", "what_changes": "the site's atoms", "about": "These values are gathered from the members' own records, and the series may have further members that aren't given here. A pair of members is compared in the methods that have both. The methods disagree on it if two put it in opposite orders, each by more than any stated margin, and it's otherwise too close to tell if one is within that margin. Signs are counted likewise. A percentage is null where the mean size is within the margin. Agreement between methods doesn't show that they're right.", "quantities": [{"quantity": "the reaction energy, in eV", "methods_and_checks": ["Plane-wave PAW DFT on slabs in the DFT code, with no zero-point terms. A learned potential proposed the structures, r²SCAN+rVV10 converged them, and any other method is a single point on those. This sort of step missed our check against measurements. Against 3 measured activation energies of hydrides' and HCl's sticking on Si(001) and Ge(001), with zero-point terms added and the lowest of our mechanisms for each, r²SCAN+rVV10 was off by 0.33 eV on average (98% of their mean size), and too low in each. On the same structures the error was 0.26 eV (77%) in HSE06-D3(BJ), 0.21 eV (62%) in rev-vdW-DF2, 0.19 eV (57%) in RPBE. An apparent activation energy of sticking is only a rough measure of the saddle's energy from the gas. RPBE has no dispersion term, so can put a state that dispersion binds, as it does a large adsorbed molecule, far too high. The methods' agreement is therefore also counted without it. A value “on a cluster” is a hybrid's on the slab, corrected to the named method on a cluster that is cut from it, and so isn't independent of that hybrid's."], "members": [{"member": "at the two atoms of one dimer (bare Ge and bare Ge)", "r²SCAN+rVV10": -2.64, "HSE06-D3(BJ)": -2.91, "rev-vdW-DF2": -2.33, "RPBE": -1.41, "ωB97M-V on a cluster": -2.81}, {"member": "at the two atoms of one dimer (bare Ge and bare Sn)", "note": "Its own record lists a doubt. ", "r²SCAN+rVV10": -2.48, "HSE06-D3(BJ)": -2.74, "rev-vdW-DF2": -2.13, "RPBE": -1.25}], "agreement": {"margin": 0.03, "all methods but RPBE and ωB97M-V on a cluster": {"on_each_member's_sign": {"agree": 2, "disagree": 0}, "on_each_pair's_order": {"agree": 1, "disagree": 0}}, "all methods": {"on_each_member's_sign": {"agree": 2, "disagree": 0}, "on_each_pair's_order": {"agree": 1, "disagree": 0}}, "HSE06-D3(BJ) against r²SCAN+rVV10": {"on_each_member's_sign": {"agree": 2, "disagree": 0}, "on_each_pair's_order": {"agree": 1, "disagree": 0}, "mean_difference": -0.265, "mean_absolute_difference_as_percent_of_the_mean_size": 10.4, "mean_absolute_difference_in_changes_between_members_as_percent_of_their_mean_size": 6.2}, "rev-vdW-DF2 against r²SCAN+rVV10": {"on_each_member's_sign": {"agree": 2, "disagree": 0}, "on_each_pair's_order": {"agree": 1, "disagree": 0}, "mean_difference": 0.33, "mean_absolute_difference_as_percent_of_the_mean_size": 12.9, "mean_absolute_difference_in_changes_between_members_as_percent_of_their_mean_size": 25.0}, "RPBE against r²SCAN+rVV10": {"on_each_member's_sign": {"agree": 2, "disagree": 0}, "on_each_pair's_order": {"agree": 1, "disagree": 0}, "mean_difference": 1.23, "mean_absolute_difference_as_percent_of_the_mean_size": 48.0, "mean_absolute_difference_in_changes_between_members_as_percent_of_their_mean_size": 0.0}}}]}